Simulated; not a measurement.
{"formula": "Cu2RuCl6", "space_group": "R-3", "property": "Bader charges", "method": {"name": "r²SCAN+rVV10, with Bader's analysis of the density", "program": "our DFT code", "known_error": "In our tests on over 100 crystals, our DFT code's and VASP's mean charges of an element differed by 0.01 e in the median, and by about 0.3 e at most, in perchlorates, where our DFT code's match a calculation with all the electrons."}, "notes": ["A Bader charge is not an oxidation state: in a salt it's usually smaller, and in an alloy it also counts how the atoms share the space.", "Our own script averages the atoms' charges, and gives any maximum of the density on a bond between two like atoms of a non-metal or metalloid to those atoms.", "Electrons between the atoms, as in an electride, count as an atom's unless the density has a maximum there.", "The remaining notes are on the crystal's structure and ground state.", "r²SCAN binds monovalent Cu in halides too weakly against divalent Cu and the metal, by 0.3 to 0.5 eV for each Cu atom in our tests against measurement. So it makes the real CuCl, CuBr and CuI unstable, and halides with less Cu too stable.", "Without a U, r²SCAN+rVV10 can turn an insulating oxide or halide with moments into a metal.", "r²SCAN+rVV10 can give a metal moments that are too large, or that the real one lacks, and can choose the wrong order."], "caution": "The crystal's structure or ground state is in some doubt; see the notes after the results.", "structure": {"cell": {"a": 6.137, "c": 17.032}, "sites": [["Cu", "6c", 0, 0, 0.2534], ["Ru", "3a", 0, 0, 0], ["Cl", "18f", -0.0188, 0.3002, 0.9194]], "relaxed_in": "r²SCAN+rVV10", "starting_structure": "a calculated one, made by putting other elements into a structure from the Materials Project or the Crystallography Open Database and relaxing it with the learned potential PET-OMat"}, "values": {"mean_charges_e": {"Cu": 0.79, "Ru": 1.27, "Cl": -0.47}, "mean_basin_volumes_Å3": {"Cu": 14.0, "Ru": 12.9, "Cl": 24.0}}, "ground_state": {"method": "r²SCAN+rVV10", "program": "our DFT code", "energy_above_hull_meV_per_atom": 16, "magnetic_order": "ferromagnetic"}, "notes_on_the_results": {"notes": ["The remaining notes are on the crystal's structure and ground state.", "The Ru ions lie on a symmetry axis and, by a rough count from the net moment, may have their d level partly filled. Uniform strains that split it led to no clearly lower state, but no run started from a Jahn–Teller distortion that alternates from ion to ion. So r²SCAN+rVV10 could have missed a gap that needs such a distortion, or an order of the orbitals or charges.", "The ground state leaves out spin–orbit coupling, which is strong on Ru, and can change or remove the moments, and with them the order and any gap."]}, "run_times": {"this_property": ["Our DFT code, r²SCAN+rVV10 single point with Bader charges (9 atoms, 8×8×8 k-mesh, spin-polarised): 32 s on 16 vCPUs (AMD EPYC)."]}}